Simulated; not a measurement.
{"formula": "Rb4MgU3O12", "space_group": "Im-3m", "property": "effective masses", "method": {"name": "r²SCAN without spin–orbit coupling or phonons, as the bare bands' conductivity masses, averaged over each edge's carriers at 300 K", "program": "The DFT code and BoltzTraP2 26.3.1"}, "notes": ["The distance to the next band is the least at one k-point, among the states within 0.1 eV of the edge.", "A density-of-states mass gives the effective density of states at 300 K, and can lie under the conductivity mass where a band isn't parabolic.", "The calculated cell is nearly 4 copies of a smaller one. That folds the bands, so the next band can be the same one, brought from another wavevector.", "In reality an actinide's 5f bands are much changed by spin–orbit coupling and by correlation, which are left out, so the figures for any edge that is made of them are only a rough guide.", "The remaining notes are on the crystal's structure and ground state.", "Where empty 5f levels set the gap, that in r²SCAN can be far narrower than a hybrid functional's, and we haven't tested it against measurement.", "With spin–orbit coupling a gap in r²SCAN is usually too narrow, so it needn't be nearer the real one than the gap without."], "caution": "Some of these results are doubtful; see the notes after them.", "structure": {"cell": {"a": 8.558}, "sites": [["Rb", "8c", 0.25, 0.25, 0.25], ["Mg", "2a", 0, 0, 0], ["U", "6b", 0, 0.5, 0.5], ["O", "12d", 0.25, 0, 0.5], ["O", "12e", 0.2684, 0, 0]], "relaxed_in": "r²SCAN", "starting_structure": "a calculated one from the Alexandria database"}, "values": {"electron_mass_mₑ": 50, "electron_density_of_states_mass_mₑ": 19, "effective_density_of_conduction_states_at_300_K_per_cm3": 2e+21, "distance_to_the_next_conduction_band_eV": 0.0, "hole_mass_mₑ": 14, "hole_density_of_states_mass_mₑ": 30, "effective_density_of_valence_states_at_300_K_per_cm3": 4.1e+21, "distance_to_the_next_valence_band_eV": 0.0}, "ground_state": {"method": "r²SCAN", "program": "dft", "energy_above_hull_meV_per_atom": 32, "magnetic_order": "none"}, "notes_on_the_results": {"on_the_method": {"known_error": "We have no test on bands as narrow as its electrons' and holes', whose masses depend strongly on the functional, and whose real carriers often hop as small polarons."}}, "run_times": {"this_property": ["r²SCAN single point with band energies (20 atoms, 3×3×3 k-mesh, bands at 16 k-points): 12 s on 4 vCPUs (Intel Xeon).", "r²SCAN single point with band energies, 4 runs (20 atoms, 3×3×3 k-mesh): from 13 s (bands at 96 k-points) to 40 s (bands at 320 k-points) on 16 vCPUs (Intel Xeon), summing to 98 s.", "BoltzTraP2, band interpolation and Boltzmann transport (20 atoms, 15 bands, 321 irreducible k-points): 9 s on 4 vCPUs (AMD EPYC).", "Together these used 28 vCPU-minutes."]}}